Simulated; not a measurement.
{"formula": "Hf5Sn3", "space_group": "P6_3/mcm", "property": "Bader charges", "method": {"name": "r²SCAN, with Bader's analysis of the density", "program": "our DFT code", "known_error": "In our tests on over 100 crystals, our DFT code's and VASP's mean charges of an element differed by 0.01 e in the median, and by about 0.3 e at most, in perchlorates, where our DFT code's match a calculation with all the electrons."}, "notes": ["Sites are numbered by element in the order of the structure's list, and are given only where an element's atoms differ by 0.05 e or more.", "A Bader charge is not an oxidation state: in a salt it's usually smaller, and in an alloy it also counts how the atoms share the space.", "Our own script averages the atoms' charges, and gives any maximum of the density on a bond between two like atoms of a non-metal or metalloid to those atoms.", "Electrons between the atoms, as in an electride, count as an atom's unless the density has a maximum there.", "The values leave out spin–orbit coupling."], "structure": {"cell": {"a": 8.407, "c": 5.705}, "sites": [["Hf", "4d", "1/3", "2/3", 0], ["Hf", "6g", 0.2456, 0, 0.25], ["Sn", "6g", 0.6075, 0, 0.25]], "relaxed_in": "r²SCAN", "starting_structure": "a measured one from the Crystallography Open Database"}, "values": {"mean_charges_e": {"Hf": 1.03, "Sn": -1.71}, "charges_of_unlike_sites_e": {"Hf1": 0.97, "Hf2": 1.07}, "mean_basin_volumes_Å3": {"Hf": 18.1, "Sn": 28.1}}, "ground_state": {"method": "r²SCAN", "program": "our DFT code", "energy_above_hull_meV_per_atom": 0, "magnetic_order": "none"}, "run_times": {"this_property": ["Our DFT code, r²SCAN single point with Bader charges (16 atoms, 324 k-points): 56 s on 4 vCPUs (AMD EPYC)."]}}